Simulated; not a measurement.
{"formula": "ZnBe2Te3", "space_group": "Cc", "property": "surface energy and band edges", "of": {"face": "(3 3 -1)", "terminations": ["ZnBe2Te3, with ZnBe2Te3 at 2.05 Å beneath it as cut", "ZnBe2Te3, with ZnBe2Te3 at 2.05 Å beneath it as cut"]}, "method": {"name": "r²SCAN on a slab, with HSE06 for the band edges that are marked so", "program": "dft", "known_error": "In our tests on ten faces, ionisation energies were on average 0.4 eV off in HSE06 and 0.8 in r²SCAN, and up to 1.1 and 1.7 too low (MgO), and seven faces' affinities 0.3 and 0.4 eV off on average, and up to 0.9 and 1.2; the surface energy is untested."}, "notes": ["The band edges are the crystal's own, and leave out the face's states in the gap, which either side may hold.", "The cut breaks 5.6 Be–Te (2.44 to 2.48 Å) and 2.8 Zn–Te (2.63 Å) bonds per nm², for the two new faces together.", "The slab's two sides end in the same planes, but their atoms may lie differently, so its energy and stress are their means, and any pair of numbers has one for each.", "The slab is bare and stoichiometric. A learned potential (PET-OMat) chose its cut and starting positions, from which r²SCAN relaxed it, with its middle held. A reconstruction may have been missed.", "The remaining notes are on the crystal's structure and ground state.", "The gap in r²SCAN is typically 20 to 30% too narrow, by our tests.", "With spin–orbit coupling a gap in r²SCAN is usually too narrow, so it needn't be nearer the real one than the gap without."], "values": {"mean_surface_energy_J_per_m2": 0.39, "ionisation_energy_eV": [5.4, 5.4], "electron_affinity_eV": [3.0, 3.0], "ionisation_energy_hse06_eV": [5.64, 5.64], "electron_affinity_hse06_eV": [2.87, 2.87], "empty_surface_states_below_conduction_bottom_eV": 0.28, "mean_tensile_surface_stress_averaged_over_directions_N_per_m": 0.3, "outer_atoms_move_out_from_slab_middle_A": [{"Te": 0.15, "Be": -0.52, "Zn": -0.47}, {"Te": 0.15, "Be": -0.52, "Zn": -0.47}]}, "structure": {"cell": {"a": 7.108, "b": 12.336, "c": 7.1, "beta": 109.23}, "sites": [["Zn", "4a", 0, 0.0858, 0], ["Be", "4a", 0.0001, 0.4168, 0.0009], ["Be", "4a", 0.0013, 0.2538, 0.5014], ["Te", "4a", 0.1082, 0.4181, 0.3688], ["Te", "4a", 0.1328, 0.26, 0.8704], ["Te", "4a", 0.1368, 0.0931, 0.39]], "relaxed_in": "r²SCAN", "starting_structure": "a calculated one from the Alexandria database", "slab": {"atoms": 96, "thickness_A": 16.4, "surface_cell": {"a": 7.12, "b": 20.11, "gamma": 90.1}}}, "ground_state": {"method": "r²SCAN", "program": "dft", "energy_above_hull_meV_per_atom": 10, "magnetic_order": "none"}, "notes_on_the_results": {"notes": ["The values leave out spin–orbit coupling, which takes the crystal's gap from 2.39 to 2.12 eV, and can move both band edges."]}, "run_times": {"this_property": ["The learned potential PET-OMat, first guess at the structure, which DFT may not use (12 atoms): 11 s on 4 vCPUs (AMD EPYC).", "The learned potential PET-OMat, screening and relaxations of candidate slabs, 3 runs (at most 128 atoms): from 73 s (1 face) to 5.5 min (14 faces) on 16 vCPUs (AMD EPYC), summing to 8.4 min.", "r²SCAN relaxation in a fixed cell (24 atoms, 9 k-points, cell with vacuum, 4 steps): 94 s on 4 vCPUs (Intel Xeon Platinum 8375C).", "r²SCAN relaxation in a fixed cell (60 atoms, 4 k-points, cell with vacuum, 4 steps): 45 s on 16 vCPUs (Intel Xeon).", "r²SCAN relaxation in a fixed cell (60 atoms, 3 k-points, cell with vacuum, 4 steps): 5 s on one H100 GPU.", "r²SCAN single point, 6 runs: from 15 s (12 atoms, 36 k-points) to 79 s (60 atoms, 3 k-points, cell with vacuum) on 4 vCPUs, summing to 4.5 min.", "r²SCAN relaxation in a fixed cell, 3 runs (cell with vacuum): from 24 s (36 atoms, 9 k-points, 4 steps) to 67 s (96 atoms, 4 k-points, 5 steps) on 16 vCPUs, summing to 2.3 min.", "r²SCAN single point, 7 runs (cell with vacuum): from 12 s (60 atoms, 2 k-points) to 75 s (96 atoms, 3 k-points) on 16 vCPUs, summing to 4.4 min.", "r²SCAN single point (24 atoms, 4 k-points, cell with vacuum): 13 s on 4 vCPUs (AMD EPYC).", "r²SCAN single point with band energies, 3 runs (cell with vacuum): from 27 s (36 atoms, 9 k-points, bands at 20 k-points) to 3.5 min (96 atoms, 3 k-points, bands at 11 k-points) on 16 vCPUs, summing to 6.8 min.", "r²SCAN single point with band energies, 2 runs (12 atoms, bands at 1 k-point): 14 s (3×3×3 k-mesh) and 16 s (36 k-points) on 4 vCPUs (Intel Xeon).", "HSE06 single point with band energies (12 atoms, 36 k-points, bands at 3 k-points): 23 s on 16 vCPUs (AMD EPYC).", "HSE06 single point, 3 runs (cell with vacuum): from 18 s (24 atoms, 4 k-points) to 2.8 min (60 atoms, 2 k-points) on 16 vCPUs, summing to 4.2 min.", "Together these used 7.7 vCPU-hours and 5 s of an H100.", "These runs were for 3 cuts of its faces together."]}}